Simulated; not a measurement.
{"property": "capture of carriers at a defect's level", "host": "4H-SiC", "formula": "SiC", "space_group": "P6_3mc", "defect": "N on a site of C next to an interstitial F", "symbol": "N_C–F_i", "level": "(+2/+1)", "lies_on": "the hexagonal site of C", "method": "Every value is calculated by DFT, and not measured, in our plane-wave PAW DFT code. Each is under its method's name: the screened hybrid HSE06; DD-r²SCAN, which is r²SCAN with a share of 1/ε∞ = 0.151 of unscreened exact exchange; the middle-range hybrid HISS; or plain r²SCAN, whose gap is too narrow. The cell has 160 sites, on r²SCAN's lattice, with a shifted 2×2×2 k-mesh and smooth cutoffs centred on 510 eV (HSE06 and HISS) and 570 eV (DD-r²SCAN and r²SCAN). Each charge's start came from a search of many sites, shapes and spins in r²SCAN and HSE06, on an earlier build. HSE06 relaxed those starts. To find two states that a downhill path joins, one charge's structure is then given the other charge and relaxed. Each method relaxed both states at those spins, and followed each along the line through the minima, with closed shells kept unpolarised. Lower electronic states were searched for at both minima's structures, and not at the other points. The points take a looser SCF tolerance than the default, which moved a test's energy by under 0.2 meV. Where the carrier leaves its orbital on the defect, the difference of the two curves is extended as a straight line. Levels have Kumagai and Oba's correction (Phys. Rev. B 89, 195205), and count from that method's own band edges. The ions beyond the cell are added, as a second vibration that a point charge displaces, to the relaxation energies, Huang–Rhys factors, light, barriers and cross-sections. Cross-sections follow Alkauskas, Yan and Van de Walle (Phys. Rev. B 90, 075202), on each method's anharmonic curves. All take HSE06's electron–phonon coupling with the bands within 26 meV of the edge, uncorrected for the cell's charge, and a point charge's Sommerfeld factor at HSE06's harmonic mean mass. That analysis is by our own code. There is no spin–orbit coupling, dispersion term, vibrational entropy or narrowing of the gap by vibrations.", "lab_check": {"result": "This kind missed most of the marks that were set before it was compared with measurements. Only its levels passed. The figures are HSE06's, mostly for Si, Ge and GaN, and no gate oxide or silicon nitride was checked.", "levels": "Passed in HSE06 and DD-r²SCAN, and missed in the other two. 55 of 57 were found, and missed by 0.13 eV on average (10% of the gap), and by up to 0.67. DD-r²SCAN's missed by 0.13, HISS's by 0.18 and r²SCAN's by 0.28. Differences within a host missed by 0.14 eV, which is 90% of their mean size, though those over 0.2 eV had the right sign in 93% of pairs. The only three in oxides (Ga₂O₃ and ZnO) were all about 0.4 eV too shallow (34 to 71% of their depth). HSE06's gaps of GaN and AlN are 8% too narrow, and the other hybrids' 5 to 16% too wide. Oxides' gaps may be further off.", "relaxation_energies": "Missed. 20 were too large by 0.17 eV on average (53% of the measured mean), as an offset and not a factor, and the other hybrids' were larger still. In GaN about 0.07 eV of that comes from how the measured ones are defined. Changes within a host were good to 28%, and those over 0.1 eV had the right sign in 96% of pairs. Ten phonon energies were 37% too low, largely as they leave out the ions beyond the cell.", "light": "Missed. All 16 energies were too low, by 0.45 eV on average (17%; DD-r²SCAN's missed by 12% and HISS's by 11%) and by up to 1.3 in ZnO, though changes over 0.2 eV within a host all had the right sign. Ten widths in GaN were within 11% on average, but their order was unreliable.", "cross_sections": "Missed badly. 30 of 44 got a value. The 16 that release under three times their relaxation energy were off by a median factor of 10, and by up to 10⁵. The other 14 were off by a median factor of about 6,000, and by up to 10¹⁰ or more, nearly all too low, as were all 7 at attractive centres.", "barriers": "Missed. The cross-sections' own had a value for only 11, which missed by 0.02 eV on average, or as much as their size. Of the 16 classical barriers on the curves, 8 were under 0.1 eV, and the rest were 0.12 to 2.3 eV. So a high barrier or a small cross-section here doesn't show that the real capture is slow."}, "known_error": "A random sample, of 69 levels of 25 defects, was repeated in HSE06 in a cell about twice as large, at one k-point. In gaps over 2 eV the levels moved by 0.3% of the gap on average, the relaxation energies by 1.5% of their mean and the barriers by 5% of theirs. In narrower gaps those were 1.3%, 7% and 27%, the last mostly in a few cases. Cross-sections typically moved under twofold, but at worst by over 10⁵ (in Ge). By the later, fuller set of those repeats, about one in nine distances between the minima, and one in seven Huang–Rhys factors, moved by 10% or more. Searching 26 crossings in all coordinates changed their barriers by about 20% of their mean, and lowered 5 by over 0.1 eV. In a small cell, VASP's HSE06 repeated 172 sums of the two relaxation energies to 0.3% of their mean in the wider gaps, and to 0.5% in the narrower. In one more it ended in another electronic state, and was 55% higher. A barrier that rests on an extended curve is rough. Searching 61 defects again, with three times the random moves, found a lower state at 7 of their 183 stable charges (4%).", "definitions": "Q is the mass-weighted distance along the straight line from the higher charge's minimum (x = 0) to the lower's (x = 1). A charge's relaxation energy is its energy at the other's structure above its own minimum. Its phonon energy is from the cell's curvature along Q about that minimum, and its Huang–Rhys factor counts the phonons in its relaxation. A barrier on the curves is the least classical energy at which the two states meet, with the carrier at its band's edge. Tunnelling or a crossing off the line can make a real activation energy far lower, and a repulsive centre's field adds to it. Marcus's is (released − λ)²/4λ, for the mean relaxation energy λ, where the two are within twofold. A capture is inverted if it releases more than the final charge's relaxation energy. Light's energies are vertical ones, between the level and that band's edge. They're given where they lie in the gap and both charges keep the carrier on the defect, and don't show that it glows. A width is at half height, for a Gaussian. It takes one vibration along the line for all those in the cell, and so is narrower than they would give wherever soft and stiff ones both take part. A cross-section is for direct capture by many phonons alone, into one final structure, and is the coefficient over √(3kT/m), with the density-of-states mass. It leaves out capture through excited or hydrogen-like states, other vibrations, Auger capture and light, so a real one can be far larger. The carrier is taken to be in its band, though many oxides trap holes by themselves. A host's atom between the sites, with an empty site beside it, has sometimes just swung aside by about 1 Å, with its bonds whole. A small v is a vacancy.", "notes_with_values_in_HSE06_unless_they_name_another_method": ["Some of these results are doubtful; see the notes after them."], "band_gap_eV": {"HSE06": 3.14, "DD-r²SCAN": 3.5, "HISS": 3.68, "r²SCAN": 2.61}, "level_above_valence_band_eV": {"HSE06": 1.61, "DD-r²SCAN": 1.59, "HISS": 1.89, "r²SCAN": 1.07}, "distance_between_the_minima_u½Å": {"HSE06": 3.43, "DD-r²SCAN": 3.46, "HISS": 3.65, "r²SCAN": 3.33}, "longest_move_of_an_atom_Å": {"HSE06": 0.69, "DD-r²SCAN": 0.7, "HISS": 0.75, "r²SCAN": 0.67}, "part_of_each_relaxation_energy_from_ions_beyond_the_cell_eV": 0.09, "states": [{"charge": 2, "net_spin_μB": 0, "structure_in_HSE06": "One F lies between the sites, with 1 C at 1.49 Å and 1 Si at 1.68 Å. One N lies on a 4-fold site of C, with 4 Si at 1.83 to 1.94 Å and 1 F at 2.25 Å. Those two atoms are 2.25 Å apart. Of the host's other atoms, these have drawn apart: C–Si from 1.89 to 3.06 Å.", "relaxation_energy_eV": {"HSE06": 1.36, "DD-r²SCAN": 1.35, "HISS": 1.59, "r²SCAN": 1.16}, "phonon_energy_meV": {"HSE06": 39, "DD-r²SCAN": 38, "HISS": 39, "r²SCAN": 36}, "Huang_Rhys_factor": {"HSE06": 34.0, "DD-r²SCAN": 34.0, "HISS": 39.0, "r²SCAN": 30.0}}, {"charge": 1, "net_spin_μB": 1, "structure_in_HSE06": "One F lies between the sites, with 2 Si at 1.60 to 2.08 Å and 1 C at 2.02 Å. One N lies on a 4-fold site of C, with 4 Si at 1.81 to 1.97 Å and 1 F at 2.21 Å. Those two atoms are 2.21 Å apart. Of the host's other atoms, these have drawn apart: C–Si from 1.89 to 3.15 Å.", "relaxation_is_a_rough_one_from_an_extended_curve_in": "HSE06, DD-r²SCAN, HISS and r²SCAN", "relaxation_energy_eV": {"HSE06": 1.83, "DD-r²SCAN": 1.96, "HISS": 2.15, "r²SCAN": 1.66}, "phonon_energy_meV": {"HSE06": 39, "DD-r²SCAN": 40, "HISS": 41, "r²SCAN": 39}, "Huang_Rhys_factor": {"HSE06": 45.0, "DD-r²SCAN": 48.0, "HISS": 51.0, "r²SCAN": 41.0}}], "electron_capture": {"reaction": "N_C–F_i(+2) + e⁻ → N_C–F_i(+1)", "centre": "attractive", "energy_released_eV": {"HSE06": 1.53, "DD-r²SCAN": 1.91, "HISS": 1.79, "r²SCAN": 1.54}, "barrier_rests_on_an_extended_curve_in": "HSE06, DD-r²SCAN, HISS and r²SCAN", "barrier_on_the_curves_eV": {"HSE06": 0.02, "DD-r²SCAN": 0.0, "HISS": 0.02, "r²SCAN": 0.0}, "Marcus's_barrier_eV": {"HSE06": 0.0, "DD-r²SCAN": 0.01, "HISS": 0.0, "r²SCAN": 0.0}, "absorbed_light_that_frees_the_carrier_eV": {"HSE06": 2.9, "DD-r²SCAN": 3.25, "HISS": 3.38}, "doubts_on_the_cross_section": "An attractive centre often captures much faster through its hydrogen-like states.", "direct_multiphonon_cross_section_at_300_K_cm²": {"HSE06": 9.3e-15, "DD-r²SCAN": 1.6e-14, "HISS": 8.7e-15, "r²SCAN": 1.5e-14}, "its_range_among_the_hybrids_in_decades": 0.3, "in_HSE06": {"coupling_eV_per_u½Å": 0.0085, "coupling_taken_at": "N_C–F_i(+1)", "Sommerfeld_factor_at_300_K": 19.0, "coefficient_at_300_K_cm³_per_s": 1.8e-07, "cross_section_cm²": {"150 K": 1.9e-14, "450 K": 5.9e-15}, "its_activation_energy_near_300_K_eV": -0.03}}, "hole_capture": {"reaction": "N_C–F_i(+1) + h⁺ → N_C–F_i(+2)", "centre": "repulsive", "energy_released_eV": {"HSE06": 1.61, "DD-r²SCAN": 1.59, "HISS": 1.89, "r²SCAN": 1.07}, "barrier_on_the_curves_eV": {"HSE06": 0.04, "DD-r²SCAN": 0.04, "HISS": 0.05, "r²SCAN": 0.0}, "Marcus's_barrier_eV": {"HSE06": 0.0, "DD-r²SCAN": 0.0, "HISS": 0.0, "r²SCAN": 0.02}, "emitted_light_eV": {"HSE06": 0.24, "DD-r²SCAN": 0.25, "HISS": 0.3}, "doubts_on_the_cross_section": "In HSE06, DD-r²SCAN and HISS the curves cross close to the minimum at which the coupling was taken, where a coupling that is linear in the move vanishes, so the cross-section may be off tenfold or more, mostly by being too small.", "direct_multiphonon_cross_section_at_300_K_cm²": {"HSE06": 3.1e-20, "DD-r²SCAN": 3e-20, "HISS": 2.5e-20}, "its_range_among_the_hybrids_in_decades": 0.1, "in_HSE06": {"coupling_eV_per_u½Å": 0.0074, "coupling_taken_at": "N_C–F_i(+1)", "Sommerfeld_factor_at_300_K": 0.0028, "coefficient_at_300_K_cm³_per_s": 2.8e-13, "cross_section_cm²": {"150 K": 3.7e-21, "450 K": 9e-20}, "its_activation_energy_near_300_K_eV": 0.07}}, "agreement_between_methods": {"the_level_lies": {"in the gap's upper half": "HSE06 and HISS", "in the gap's lower half": "DD-r²SCAN and r²SCAN"}, "the_lower_barrier_on_the_curves_is": {"neither, within 0.05 eV or both too high": "HSE06, DD-r²SCAN, HISS and r²SCAN"}, "the_electron's_capture_is": {"not inverted": "HSE06, DD-r²SCAN, HISS and r²SCAN"}, "the_hole's_capture_is": {"inverted": "HSE06, DD-r²SCAN and HISS", "not inverted": "r²SCAN"}, "range_of_λ_among_the_hybrids_as_percent_of_its_mean": 16}, "atoms_in_HSE06": {"orbital_that_takes_the_carrier": "By Löwdin's projections at x = 0.5 and one k-point, which can make like atoms differ, it has 55% on C1 (mostly p), 10% on F1 (mostly p) and 5% on C3 (mostly p), and 7% on the half of the atoms that is furthest from the defect.", "bonds_and_near_distances_that_change_most_Å_from_+2_to_+1": ["C1–F1 1.489 → 2.021", "Si6–F1 2.437 → 2.079", "Si1–F1 1.684 → 1.601", "C1–Si5 1.885 → 1.809", "C1–Si7 1.872 → 1.800", "Si4–N1 1.941 → 1.902"], "columns": "atom | place at x = 0, in Å from the defect's middle | move to x = 1, in Å | moments at x = 0 and 1, in μB | Bader charges likewise", "nearest_atoms": ["N1 | 0.62 0.36 -0.87 | 0.05 -0.02 -0.03 | 0.00 0.00 | -2.36 -2.37", "F1 | -0.62 -0.36 0.87 | -0.18 0.66 -0.12 | 0.00 0.07 | -0.82 -0.93", "C1 | -0.98 -0.57 2.30 | -0.02 -0.08 0.23 | 0.00 0.49 | -1.59 -2.24", "Si1 | -0.98 -0.57 -0.76 | 0.00 0.07 0.14 | 0.00 0.01 | 3.00 3.00", "Si2 | 0.63 0.37 -2.70 | 0.00 -0.02 -0.01 | 0.00 0.00 | 2.93 2.93", "Si3 | 0.55 2.12 -0.06 | 0.01 -0.01 0.02 | 0.00 0.00 | 2.88 2.87", "Si4 | 2.11 -0.58 -0.06 | 0.01 0.00 -0.01 | 0.00 0.00 | 2.88 2.90", "Si5 | 0.62 -1.51 2.63 | -0.03 0.00 -0.05 | 0.00 0.05 | 2.88 2.87", "Si6 | -1.00 1.29 2.63 | 0.01 -0.08 -0.01 | 0.00 0.03 | 2.88 2.90", "Si7 | -2.59 -1.49 2.54 | 0.01 -0.01 0.03 | 0.00 0.05 | 2.87 2.88", "C2 | 0.59 -1.47 4.47 | 0.02 -0.01 -0.01 | 0.00 0.04 | -2.87 -2.84", "C3 | -2.52 -1.45 4.41 | -0.05 -0.03 0.05 | 0.00 0.06 | -2.83 -2.83"]}, "curves_in_HSE06": {"columns": "x | Q in u½Å | the cell's energy in eV above its own minimum, of N_C–F_i(+2) | of N_C–F_i(+1). Brackets mark a point that the curve leaves out, as one charge's electrons are changing their state there or before it, and a dash one that wasn't obtained.", "points": ["-1.15 | -3.95 | 2.588 | –", "-0.81 | -2.77 | 1.364 | –", "-0.52 | -1.77 | 0.589 | (1.828)", "-0.26 | -0.91 | 0.156 | (1.400)", "0.00 | 0.00 | 0.000 | (1.229)", "0.17 | 0.57 | 0.057 | (1.156)", "0.33 | 1.14 | 0.214 | 0.858", "0.50 | 1.71 | 0.440 | 0.511", "0.67 | 2.29 | 0.703 | 0.233", "0.83 | 2.86 | 0.983 | 0.059", "1.00 | 3.43 | 1.276 | 0.000", "1.26 | 4.31 | 1.792 | 0.150", "1.51 | 5.18 | 2.474 | 0.617", "1.76 | 6.02 | 3.400 | 1.415", "2.01 | 6.89 | 4.678 | 2.608"]}, "host_crystal": {"primitive_cell_Å": ["3.0779 0.0000 0.0000", "-1.5390 2.6655 0.0000", "0.0000 0.0000 10.0772"], "supercell_matrix": [[0, 4, 0], [2, -1, -1], [-5, -2, 0]], "nearest_image_Å": 12.3, "means_over_directions_in_r²SCAN": {"optical_permittivity": 6.64, "static_permittivity": 10.0, "mean_longitudinal_optical_phonon_meV": 121}, "masses_of_one_band_and_valley_in_HSE06": {"electron": {"density_of_states": 0.35, "harmonic_mean": 0.34}, "hole": {"density_of_states": 1.6, "harmonic_mean": 0.68}}}, "notes_on_the_results": {"notes_with_values_in_HSE06_unless_they_name_another_method": ["This N_C–F_i(+1) lies 0.26 eV above the lowest that was found at that charge, which lies on the quasi-cubic site of C. The level between the two charges' lowest states, which needs a change of site, is at 1.35 eV from the valence band's edge.", "N_C–F_i(+1) is never the lowest charge (a negative U), by at least 0.93 eV: +2 and 0 are equal at 0.42 eV from the valence band's edge, though their lowest states and its own aren't all on one kind of site.", "In the search for starts this pair at +2 lay above its separated parts at every Fermi level, so there it isn't bound, and would last only while they can't move.", "In HSE06, DD-r²SCAN, HISS and r²SCAN an atom moves by over 0.6 Å, so one straight vibration describes the change only roughly.", "In DD-r²SCAN and r²SCAN the curves leave out one or more points at or between the minima, from where the energy or slope breaks from their trend, so barriers beyond that are less sure."]}, "run_times": ["HSE06 relaxation and search for lower electronic states in our DFT code, 4 runs (161 atoms): 26 to 39 s each on one H100.", "HSE06 in our DFT code: both charges' relaxations, the points of both curves, and the searches for lower electronic states (161 atoms): 262 s on one H100.", "HSE06 relaxation of the perfect supercell, and band edges in the primitive cell, in our DFT code (160 atoms): 17 s on one H200.", "HSE06 electron–phonon couplings with the band edges in our DFT code (161 atoms): 97 s on one H100.", "DD-r²SCAN in our DFT code: both charges' relaxations, the points of both curves, and the searches for lower electronic states (161 atoms): 338 s on one H100.", "DD-r²SCAN relaxation of the perfect supercell, and band edges in the primitive cell, in our DFT code (160 atoms): 17 s on one H200.", "HISS in our DFT code: both charges' relaxations, the points of both curves, and the searches for lower electronic states (161 atoms): 306 s on one H100.", "HISS relaxation of the perfect supercell, and band edges in the primitive cell, in our DFT code (160 atoms): 24 s on one H200.", "r²SCAN in our DFT code: both charges' relaxations, the points of both curves, and the searches for lower electronic states (161 atoms): 1,495 s on 32 vCPUs (AMD EPYC 9755).", "r²SCAN relaxation of the perfect supercell, and band edges in the primitive cell, in our DFT code (160 atoms): 28 s on 32 vCPUs (AMD EPYC)."]}